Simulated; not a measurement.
{"formula": "BaZn2(BO3)2", "space_group": "P-1", "property": "large polarons", "method": {"name": "r²SCAN, by Fröhlich's model and Feynman's solution of it, from the band masses, the Born charges and the vibrations at Γ", "program": "dft", "known_error": "In our tests on six simple semiconductors and halides, the electrons' coupling lay within 20% of the value that follows from measurements in five (listed by Devreese, arXiv:cond-mat/0004497) and was half of it in CuCl (whose measured phonon we took from memory), and holes, edges of d or f bands and compounds of Pb, Bi or Po weren't tested."}, "notes": ["Masses are in electron masses, at the polar phonons' energy from each band edge, and α is the Fröhlich coupling. The model leaves out short-range forces, which can trap a carrier whatever its α.", "Here k is in the reciprocal vectors of the cell that is given.", "The remaining notes are on the crystal's structure and ground state.", "The gap in r²SCAN is typically 20 to 30% too narrow, by our tests."], "caution": "Some of these results are doubtful; see the notes after them.", "values": {"electron_frohlich_coupling": 3.71, "electron_polaron_binding_meV": 151, "electron_polaron_mass_m_e": 1.2, "hole_frohlich_coupling": 10.2, "hole_polaron_binding_meV": null, "hole_polaron_mass_m_e": null, "mean_longitudinal_polar_phonon_meV": 38}, "structure": {"cell": {"a": 4.964, "b": 5.14, "c": 6.901, "alpha": 86.95, "beta": 72.48, "gamma": 62.17}, "sites": [["Ba", "1a", 0, 0, 0], ["Zn", "2i", 0.439, 0.3073, 0.6414], ["B", "2i", 0.2578, 0.3154, 0.279], ["O", "2i", 0.0186, 0.5497, 0.2283], ["O", "2i", 0.3105, 0.032, 0.2489], ["O", "2i", 0.4819, 0.3506, 0.3439]], "relaxed_in": "r²SCAN", "starting_structure": "a calculated one from the Alexandria database"}, "ground_state": {"method": "r²SCAN", "program": "dft", "energy_above_hull_meV_per_atom": 38, "magnetic_order": "none"}, "notes_on_the_results": {"notes": ["ε∞ is 2.93 and ε₀ is 11.6, and 1/ε∞ − 1/ε₀, as a mean over directions, is 0.251. The longitudinal polar modes that screen most lie between 11 and 165 meV. One mean stands for them only roughly.", "Electrons, at Γ: the conductivity mass is 0.51, and α uses ⟨√m⟩² = 0.51. Summed over the polar modes, α is 3.71, and with a mean phonon of 39 meV the length √(ħ/2mω) is 14.0 Å. The polaron is bound by 151 meV, and its mass is 1.2.", "Holes, at a point near k = (0.59, 0.26, 0.13): the conductivity mass is 3.3, and α uses ⟨√m⟩² = 3.7. Summed over the polar modes, α is 10.25, and with a mean phonon of 38 meV the length √(ħ/2mω) is 5.2 Å. The polaron is bound by 535 meV, and its mass is 680. By direction and band, the masses run from about 1.9 to 8.9 or more, so one mass stands for them only roughly. The polaron's binding and mass count as no value, since so strongly coupled a carrier may well trap itself and hop, which a large polaron's model doesn't describe.", "The remaining notes are on the crystal's structure and ground state.", "Another structure of this formula, a measured one (COD 1511004) in space group P2_12_12_1, lies 33 meV per atom below the crystal."]}, "run_times": {"this_property": ["r²SCAN DFPT Γ-point phonons, permittivity and Born charges with their ground state (11 atoms, 75 k-points, further k-points of its own for the field's response): 32 s on 16 vCPUs (Intel Xeon).", "r²SCAN single point with band energies, 2 runs (11 atoms, 75 k-points): 7 s (bands at 189 k-points) and 34 s (bands at 393 k-points) on 16 vCPUs (Intel Xeon).", "r²SCAN single point with band energies (11 atoms, 75 k-points, bands at 1 k-point): 8 s on 4 vCPUs (Intel Xeon).", "Together these used 20 vCPU-minutes."]}}